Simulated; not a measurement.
{"formula": "Cs4SrHg3F12", "space_group": "Im-3m", "property": "Bader charges", "method": {"name": "r²SCAN, with Bader's analysis of the density", "program": "our DFT code", "known_error": "In our tests on over 100 crystals, our DFT code's and VASP's mean charges of an element differed by 0.01 e in the median, and by about 0.3 e at most, in perchlorates, where our DFT code's match a calculation with all the electrons."}, "notes": ["A Bader charge is not an oxidation state: in a salt it's usually smaller, and in an alloy it also counts how the atoms share the space.", "Our own script averages the atoms' charges, and gives any maximum of the density on a bond between two like atoms of a non-metal or metalloid to those atoms.", "The values leave out spin–orbit coupling.", "The remaining notes are on the crystal's structure and ground state.", "The gap of a halide in r²SCAN is typically 25 to 35% too narrow, by our tests.", "With spin–orbit coupling a gap in r²SCAN is usually too narrow, so it needn't be nearer the real one than the gap without."], "structure": {"cell": {"a": 9.258}, "sites": [["Cs", "8c", 0.25, 0.25, 0.25], ["Sr", "2a", 0, 0, 0], ["Hg", "6b", 0, 0.5, 0.5], ["F", "12d", 0.25, 0, 0.5], ["F", "12e", 0.2551, 0, 0]], "relaxed_in": "r²SCAN", "starting_structure": "a calculated one from the Alexandria database"}, "values": {"mean_charges_e": {"Cs": 0.92, "Sr": 1.69, "Hg": 1.31, "F": -0.78}, "mean_basin_volumes_Å3": {"Cs": 34.4, "Sr": 16.1, "Hg": 17.7, "F": 15.8}}, "ground_state": {"method": "r²SCAN", "program": "our DFT code", "energy_above_hull_meV_per_atom": 12, "magnetic_order": "none"}, "run_times": {"this_property": ["Our DFT code, r²SCAN single point with Bader charges (20 atoms, 5×5×5 k-mesh): 21 s on 4 vCPUs (Intel Xeon)."]}}